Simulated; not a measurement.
{"formula": "TmRuGe", "space_group": "Pnma", "property": "Bader charges", "method": {"name": "r²SCAN, with Bader's analysis of the density", "program": "our DFT code", "known_error": "In our tests on ten compounds of lanthanides with 4f in the core, our DFT code's charge on the lanthanide was 0.03 to 0.08 e higher than VASP's, and no other element's differed by more."}, "notes": ["A Bader charge is not an oxidation state: in a salt it's usually smaller, and in an alloy it also counts how the atoms share the space.", "Our own script averages the atoms' charges, and gives any maximum of the density on a bond between two like atoms of a non-metal or metalloid to those atoms.", "Electrons between the atoms, as in an electride, count as an atom's unless the density has a maximum there.", "The remaining notes are on the crystal's structure and ground state.", "Tm is calculated as trivalent, with its 4f electrons held in the core, so their moment and levels are left out. Its PAW file is pslibrary's, regenerated with an added f projector that was set by agreement with VASP."], "caution": "The crystal's structure or ground state is in some doubt; see the notes after the results.", "values": {"mean_charges_e": {"Tm": 1.56, "Ru": -1.03, "Ge": -0.53}, "mean_basin_volumes_Å3": {"Tm": 15.1, "Ru": 20.7, "Ge": 18.2}}, "structure": {"cell": {"a": 6.928, "b": 4.362, "c": 7.151}, "sites": [["Tm", "4c", 0.013, 0.25, 0.1928], ["Ru", "4c", 0.3448, 0.25, 0.9376], ["Ge", "4c", 0.2044, 0.25, 0.6069]], "relaxed_in": "r²SCAN", "starting_structure": "a calculated one from the Materials Project"}, "ground_state": {"method": "r²SCAN", "program": "our DFT code", "energy_above_hull_meV_per_atom": 0, "magnetic_order_without_4f_moments": "none"}, "notes_on_the_results": {"notes": ["The remaining notes are on the crystal's structure and ground state.", "Learned potentials relaxed some other structures of this formula and put them higher, and DFT didn't calculate them, so one may still be lower."]}, "run_times": {"this_property": ["Our DFT code, r²SCAN single point with Bader charges (12 atoms, 400 k-points): 61 s on 4 vCPUs (AMD EPYC)."]}}